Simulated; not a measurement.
{"formula": "Cu2InGaTe2Se2", "space_group": "C2", "property": "spin–orbit splittings at the band edges", "method": {"name": "r²SCAN with spin–orbit coupling", "program": "dft", "known_error": "In our tests on 11 semiconductors with no atom heavier than tellurium, r²SCAN's split-off energies were typically 5% under the measured ones (in Carrier and Wei, arXiv:cond-mat/0403409), while its gaps are usually too narrow, and its spin splittings have had only one test against measurement (Sakano et al., arXiv:1205.3005)."}, "notes": ["The bands, and so the gap, were made self-consistent with spin–orbit coupling, with no atom moved.", "The remaining notes are on the crystal's structure and ground state.", "The ground state's two gaps alone don't show whether spin–orbit coupling has inverted the bands.", "r²SCAN+rVV10 puts Cu's and Ag's filled d levels too high, so such a compound's gap is typically 0.6 to 1.1 eV too narrow, and can close.", "With spin–orbit coupling a gap in r²SCAN+rVV10 is usually too narrow, unless the bands are inverted, so it needn't be nearer the real one than the gap without."], "caution": "Some of these results are doubtful; see the notes after them.", "structure": {"cell": {"a": 8.336, "b": 11.744, "c": 5.893, "beta": 134.89}, "sites": [["Cu", "2a", 0, 0, 0], ["Cu", "2b", 0, 0.2748, 0.5], ["In", "2a", 0, 0.5055, 0], ["Ga", "2b", 0, 0.769, 0.5], ["Te", "4c", 0.2236, 0.1433, 0.9858], ["Se", "4c", 0.2354, 0.8826, 0.4725]], "relaxed_in": "r²SCAN+rVV10", "starting_structure": "a calculated one from the Materials Project"}, "values": {"r²SCAN_gap_without_the_coupling_eV": 0.38, "r²SCAN_gap_with_the_coupling_eV": 0.26, "valence_top_at": "Γ", "conduction_bottom_at": "Γ", "valence_split_off_energy_eV": 0.34, "valence_spin_splitting_meV": 0, "valence_spin_splitting_coefficient_α_eV_Å": 0.33, "conduction_spin_splitting_meV": 0, "conduction_spin_splitting_coefficient_α_eV_Å": 0.45}, "ground_state": {"method": "r²SCAN+rVV10", "program": "dft", "energy_above_hull_meV_per_atom": 34, "magnetic_order": "none"}, "notes_on_the_results": {"notes": ["In so narrow a gap the coupling may have inverted the bands, which this calculation doesn't check.", "r²SCAN's gap with the coupling, 0.26 eV, is well under HSE06's with spin–orbit coupling, 0.81, which can make the spin splittings many times too large.", "Without the coupling, the valence edge at Γ has three levels within 64 meV. With it, the second pair of levels there lies 66 meV lower than the first, and the third 378 meV lower. That fits one threefold level which the crystal field has split, with a split-off energy of 342 meV, though the levels' orbitals weren't examined.", "Without the coupling, the conduction edge isn't a threefold level that lies clear of the other bands, so it gets no split-off energy.", "Spins at the valence edge: the band's two branches lie within 1 meV of each other. Near Γ they part by 2αk, with a linear coefficient α of 0.33 eV Å along [2 0 1], 0.25 along [1 0 3], and next to nothing at right angles to both. The spins mix Rashba's pattern with a radial one. Their component along any one axis makes up at most 71% of their squared length, with each direction of k weighted by its splitting squared. By the same measure, Rashba's pattern makes up 76%. But the spin–orbit field that splits the branches keeps less to one axis than the spins do, since they follow it more fully along some axes than along others. The field's share, which is the largest α² over the sum of α² along α's three principal axes, is 63%, and counts as the overall share.", "Spins at the conduction edge: the band's two branches lie within 1 meV of each other. Near Γ they part by 2αk, with a linear coefficient α of 0.45 eV Å along [1 0 −3], 0.32 roughly along [2 0 3], and 0.16 at right angles to both. The spins circle round the point at right angles to k, in Rashba's pattern. Their component along any one axis makes up at most 61% of their squared length, with each direction of k weighted by its splitting squared. By the same measure, Rashba's pattern makes up 87%."]}, "run_times": {"this_property": ["r²SCAN single point, 2 runs (8 atoms): 21 s (48 k-points) and 23 s (200 k-points) on 4 vCPUs.", "r²SCAN single point with band energies (8 atoms, 128 k-points, bands at 180 k-points): 18 s on 16 vCPUs (AMD EPYC).", "r²SCAN single point with band energies (8 atoms, 128 k-points, bands at 5 k-points): 15 s on 4 vCPUs (AMD EPYC).", "r²SCAN+SOC single point with band energies (8 atoms, 75 k-points, with a search for the band edges over many further k-points): 45 s on 16 vCPUs (AMD EPYC).", "Together these used 21 vCPU-minutes."]}}